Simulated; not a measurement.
{"formula": "SiO2", "space_group": "C2/c", "property": "point defect", "of": {"defect": "Al on Si's site", "site": ["Si", "8f", 0.1666, 0.2518, 0.1533]}, "method": {"name": "r²SCAN supercell at one k-point, searched from several starting structures in PBEsol, corrected for its size, and set against HSE06's band edges", "program": "VASP 6.6.1, with our DFT code for the band edges and the permittivity, and pydefect 0.10.1 for the correction", "known_error": "Twenty-four acceptors' levels were 0.26 eV from measured ones on average, and mostly too deep, and localised holes were up to 0.8 eV too deep; formation energies were 0.5 eV off for Schottky and Frenkel pairs, nearly all in halides, and a like calculation of neutral oxygen vacancies was 0.8 eV off."}, "notes": ["Charges from +1 to −1 were calculated, in a supercell of 72 atoms whose images lie 9.7 Å apart. There, at one mean-value k-point, away from Γ, VASP relaxed eleven defect structures with PBEsol, and then, with r²SCAN, the best at each charge that the defect held. A relaxation stops, often at its first step in the second functional, once it is predicted to gain under 4 meV more in the first or 8 meV in the second, and that gain is counted. One that runs out of steps may have up to 50 meV left. The size correction (after Kumagai and Oba) uses a static permittivity of 4.2 to 4.6 by axis. Of two sites it is on the one that is lowest at a charge of −1, by 0.01 eV in PBEsol. Its other charges were started only there, and on another site its levels may differ.", "The remaining notes are on the crystal's structure and ground state.", "The gap in r²SCAN is typically 20 to 30% too narrow, by our tests."], "caution": "Some of these results are doubtful; see the notes after them.", "values": {"host_band_gap_eV": 7.77, "stable_charges": [0, -1], "further_charges_may_be_stable": true, "transition_levels": [{"charges": "0/-1", "above_valence_band_eV": 2.55, "below_conduction_band_eV": 5.23, "kind": "hole localised at the defect"}], "formation_energy_with_fermi_level_at_valence_band_top_eV": {"0": 1.75, "-1": 4.3}, "formation_energy_with_fermi_level_in_mid_gap_eV": 0.41, "growth_for_these_energies": {"favours_the_defect": "most", "chemical_potentials_from_elements_at_0_K_eV": {"Al": -6.65, "Si": -6.86}, "in_equilibrium_with": ["O₂ gas at 1000 K and 1 bar", "solid Al₂SiO₅ from the Materials Project"]}, "unpaired_electrons": {"0": 1, "-1": 0}, "capture_of_a_carrier": {"charge_before": 0, "captures": "electron", "zero_phonon_line_eV": 5.23, "relaxation_energy_eV": 1.4, "mean_phonon_energy_meV": 91, "huang_rhys_factor": 15.4, "classical_barrier_to_nonradiative_capture_eV": 2.61, "emission_peak_if_radiative_eV": 3.83, "emission_width_at_300_K_eV": 0.87}}, "structure": {"cell": {"a": 13.786, "b": 4.867, "c": 8.708, "beta": 128.84}, "sites": [["Si", "4e", 0, 0.0317, 0.25], ["Si", "8f", 0.1666, 0.2518, 0.1533], ["O", "8f", 0.0638, 0.2249, 0.1853], ["O", "8f", 0.1059, 0.1607, 0.9315], ["O", "8f", 0.2121, 0.4331, 0.6867]], "relaxed_in": "r²SCAN", "starting_structure": "a measured one from the Crystallography Open Database"}, "ground_state": {"method": "r²SCAN", "program": "our DFT code", "energy_above_hull_meV_per_atom": 0, "magnetic_order": "none"}, "notes_on_the_results": {"notes": ["Aligned by the mean electrostatic potential, HSE06's valence-band top lies 0.88 eV below r²SCAN's, and its conduction-band bottom 0.30 eV above r²SCAN's, whose gap is 6.60 eV with the supercell's settings. Unless it is said below, a deep level stays put while those edges move, so its depth changes by that edge's shift.", "At the level (0/−1) the hole is localised on a single O (one with 1 Al and 1 Si neighbours). Its energy is taken from the orbital that it empties, in the distorted cell with that orbital filled, since r²SCAN would spread it out, and moves with the valence-band top from r²SCAN to HSE06. It isn't known whether the defect can turn positive, since no starting structure put a second hole into the first one's distortion.", "At a charge of −1, it has 4 O at 1.73 Å, where Si had 4 O at 1.61 Å. At a charge of 0 the defect has the localised hole. 84% of its orbital is on one O. The O's bond to Si, of 1.58 Å, lengthens by 0.12 Å, and its bond to Al, of 1.72 Å, lengthens by 0.14 Å.", "At a charge of 0 the defect can capture an electron from the conduction-band bottom, which frees 5.23 eV. The atoms then move, by 1.6 amu^½ Å in mass-weighted distance, and give 1.40 eV to phonons, so the emission peaks at 3.83 eV. Of that relaxation, 0.38 eV is the correction for the cell's size, mostly for the ions' polarisation beyond it. The motion and its forces are only those within the cell. By the forces that set off that motion, the phonons' mean energy is 91 meV, and so the Huang–Rhys factor is 15. That makes the band 0.84 eV wide at half its height in the cold, and 0.87 eV at 300 K. The two states' parabolas cross 2.6 eV up, which is the classical barrier to capture without light. Any error in HSE06's gap passes into these energies. Stiff modes rule the phonons' mean energy, so the Huang–Rhys factor is a lower bound. The electron is taken from its band's edge, though by this method it first traps itself in this crystal, by perhaps 0.16 eV, which would lower the zero-phonon line by as much. In our tests in GaN, this method's emission peaks were 0.15 to 0.9 eV too low.", "These further numbers aren't settled. A state at a charge of +1 isn't counted, since this method can't put a further, loosely held hole on the same footing as the trapped first one. If it is counted, then by r²SCAN's own states, at +1, 0 and −1, without the trapped one, (+1/0) lies 0.71 eV above the valence-band top.", "By this method a hole also traps itself in the perfect crystal, by 0.71 eV, so no more than the rest of its depth binds it to the defect.", "O₂ is taken as no richer than at 1000 K and 1 bar, and all else is at 0 K. With the Fermi level less than 3.47 eV below the conduction-band bottom its energy is below zero, so it would form until it had pushed the Fermi level back.", "Only the nearest neighbours are listed, so longer bonds may be left out. HSE06 often makes so wide a gap too narrow, by a few tenths of an eV or, in the widest, by over 2 eV, so levels may lie further from one edge or both than is given, and one just inside the true gap may be missed. The edges' error also passes into the formation energies of charged states, and of those with a shallow or localised carrier.", "Another form of this crystal is 2 meV per atom lower, so this one may be unstable to a distortion that this supercell can't hold."]}, "run_times": {"this_property": ["Our DFT code, r²SCAN single point (18 atoms, 45 k-points): 8 s on 4 vCPUs (AMD EPYC).", "Our DFT code, HSE06 single point with band energies (18 atoms, 30 k-points, bands at 1 k-point): 49 s on 16 vCPUs (AMD EPYC).", "Our DFT code, r²SCAN single point with band energies (18 atoms, 108 k-points, bands at 4 k-points): 11 s on 4 vCPUs (AMD EPYC).", "Our DFT code, r²SCAN DFPT Γ-point phonons, permittivity and Born charges with their ground state (18 atoms, 45 k-points, further k-points of its own for the field's response): 22 s on 16 vCPUs (AMD EPYC).", "pydefect, finite-size charge corrections, 20 runs: 2 to 4 s each on 4 vCPUs (Intel Xeon), summing to 54 s.", "Its runs, timed or not, include those on the perfect crystal, and any on an element, but not those behind its hull of competing phases."]}}